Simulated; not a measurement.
{"formula": "LaNi2PtB", "space_group": "Imma", "property": "relaxed structure and formation energy", "method": {"name": "r²SCAN", "program": "dft", "known_error": "On alloys and other crystals with few anions or none in our tests, it missed measured formation enthalpies by 0.05 eV per atom and volumes by 1.5% on average. Its competing phases and elements may have used any of our builds. Put on one zero, their energies agreed within 0.13 meV per atom in nine of ten, but about one magnetic run in fifty ended in another state."}, "notes": ["A learned potential took the relaxation's first steps, and DFT finished it. No distortion of lower symmetry was looked for, except any that an order of spins or orbitals brings, so the crystal may be unstable against one.", "The values with spin–orbit coupling rest on a further run, with no atom moved. All the others leave it out.", "The hull is built from a list of measured and predicted phases of these elements, in the same method. Most of those were relaxed by a learned potential and then loosely by DFT, which in a few left the potential's cell as it was.", "In our tests the cohesive energies of 22 transition metals missed by 0.4 eV per atom on average, and a compound carries its elements' errors in proportion.", "The states at the Fermi level are averaged over about 0.1 eV.", "Our list of phases has no other structure of this formula, so none was compared."], "values": {"formation_energy_eV_per_atom": -0.672, "energy_above_hull_meV_per_atom": 43, "cohesive_energy_eV_per_atom": 5.69, "band_gap_eV": 0.0, "states_at_fermi_level_per_eV_per_atom": 0.51, "unenhanced_sommerfeld_coefficient_mJ_per_K2_per_mol_of_atoms": 1.21, "density_g_per_cm3": 9.8, "volume_Å3_per_atom": 15.67, "magnetic_order": "none", "formation_energy_with_spin_orbit_eV_per_atom": -0.666, "band_gap_with_spin_orbit_eV": 0.0, "states_at_fermi_level_with_spin_orbit_per_eV_per_atom": 0.5, "dimensions_of_bonding": 3, "is_polar": false, "nearest_neighbours_Å": {"Ni–B": 1.99, "Pt–B": 2.21, "La–B": 3.1}, "neighbours": {"La": "2 B at 3.10 Å, 8 Ni (4 at 3.10 and 4 at 3.30 Å), 4 Pt at 3.14 Å and 4 La (2 at 3.86 and 2 at 3.96 Å) [1 more B at 3.71 Å]", "Ni": "2 B at 1.99 Å (102° apart), 3 Ni (2 at 2.48 and 1 at 2.51 Å), 2 Pt at 2.56 Å and 4 La (2 at 3.10 and 2 at 3.30 Å)", "Pt": "2 B at 2.21 Å (180° apart), 4 Ni at 2.56 Å and 4 La at 3.14 Å", "B": "4 Ni at 1.99 Å, 2 Pt at 2.21 Å and 2 La at 3.10 Å [BNi₄Pt₂La₂ square antiprism]"}, "shortest_distances_of_other_pairs_Å": {"Pt–Pt": 3.65}, "lowest_mixture_of_other_formulas": [{"formula": "LaNi12B6", "space_group": "Cmc2_1", "share_of_atoms": 0.633, "formation_energy_eV_per_atom": -0.407, "structure_is_from": "the Materials Project"}, {"formula": "La3Pt4", "space_group": "R-3", "share_of_atoms": 0.233, "formation_energy_eV_per_atom": -1.23, "structure_is_from": "the Materials Project"}, {"formula": "LaPt", "space_group": "Cmcm", "share_of_atoms": 0.133, "formation_energy_eV_per_atom": -1.273, "structure_is_from": "the Materials Project"}], "energy_above_that_mixture_meV_per_atom": 43}, "structure": {"cell": {"a": 4.959, "b": 7.298, "c": 8.658}, "sites": [["La", "4e", 0, 0.25, 0.428], ["Ni", "8g", 0.25, 0.5779, 0.25], ["Pt", "4a", 0, 0, 0], ["B", "4e", 0, 0.25, 0.8566]], "relaxed_in": "r²SCAN", "before_relaxation": {"source": "a calculated one, made by putting other elements into a structure from the Materials Project or the Crystallography Open Database and relaxing it with the learned potential PET-OMat", "space_group": "Imma", "cell": {"a": 4.992, "b": 7.323, "c": 8.706}, "sites": [["La", "4e", 0, 0.25, 0.4398], ["Ni", "8g", 0.25, 0.5754, 0.25], ["Pt", "4a", 0, 0, 0], ["B", "4e", 0, 0.25, 0.8589]]}}, "notes_on_the_results": {"notes": ["The formation energy is relative to double hcp La, ferromagnetic fcc Ni, fcc Pt and α-rhombohedral B.", "No lower state came from starting with parallel or opposed spins."]}, "run_times": {"relaxation_and_ground_state": ["r²SCAN single point, 8 runs (10 atoms): from 8 s (72 k-points, spin-polarised) to 34 s (240 k-points, spin-polarised, light settings) on 4 vCPUs (AMD EPYC), summing to 3.0 min.", "r²SCAN single point, 3 runs (spin-polarised, light settings): from 11 s (10 atoms, 240 k-points) to 23 s (20 atoms, 120 k-points) on 16 vCPUs (AMD EPYC), summing to 51 s.", "r²SCAN relaxation (10 atoms, 288 k-points, 6 steps): 11 s on 16 vCPUs (AMD EPYC).", "r²SCAN single point with band energies (10 atoms, 288 k-points, bands at 231 k-points): 12 s on 16 vCPUs (AMD EPYC).", "r²SCAN single point with density of states (10 atoms, 144 k-points, 1,152-point k-mesh for the density of states): 15 s on 16 vCPUs (AMD EPYC).", "r²SCAN+SOC single point with density of states (10 atoms, 144 k-points, 1,152-point k-mesh for the density of states): 33 s on 16 vCPUs (AMD EPYC).", "Together these used 44 vCPU-minutes."]}}